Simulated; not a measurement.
{"formula": "CaLaNi8B2", "space_group": "P6/mmm", "property": "Bader charges", "method": {"name": "r²SCAN, with Bader's analysis of the density", "program": "our DFT code", "known_error": "In our tests on over 100 crystals, our DFT code's and VASP's mean charges of an element differed by 0.01 e in the median, and by about 0.3 e at most, in perchlorates, where our DFT code's match a calculation with all the electrons."}, "notes": ["Sites are numbered by element in the order of the structure's list, and are given only where an element's atoms differ by 0.05 e or more.", "A Bader charge is not an oxidation state: in a salt it's usually smaller, and in an alloy it also counts how the atoms share the space.", "Our own script averages the atoms' charges, and gives any maximum of the density on a bond between two like atoms of a non-metal or metalloid to those atoms.", "Electrons between the atoms, as in an electride, count as an atom's unless the density has a maximum there."], "structure": {"cell": {"a": 5.019, "c": 6.85}, "sites": [["Ca", "1a", 0, 0, 0], ["La", "1b", 0, 0, 0.5], ["Ni", "2d", "1/3", "2/3", 0.5], ["Ni", "6i", 0.5, 0, 0.2025], ["B", "2c", "1/3", "2/3", 0]], "relaxed_in": "r²SCAN", "starting_structure": "a calculated one, made by putting other elements into a structure from the Materials Project or the Crystallography Open Database and relaxing it with the learned potential PET-OMat"}, "values": {"mean_charges_e": {"Ca": 1.33, "La": 1.41, "Ni": -0.27, "B": -0.3}, "charges_of_unlike_sites_e": {"Ni1": -0.31, "Ni2": -0.25}, "mean_basin_volumes_Å3": {"Ca": 11.5, "La": 19.7, "Ni": 12.8, "B": 7.9}}, "ground_state": {"method": "r²SCAN", "program": "our DFT code", "energy_above_hull_meV_per_atom": 0, "magnetic_order": "none"}, "run_times": {"this_property": ["Our DFT code, r²SCAN single point with Bader charges (12 atoms, 800 k-points): 28 s on 4 vCPUs (AMD EPYC)."]}}